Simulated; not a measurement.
{"property": "core-level binding energies and their shifts (XPS)", "molecule": "butadiene", "molecule_name": "1,3-butadiene", "structure_from": "One conformer of a single free molecule, which r²SCAN+rVV10 in our DFT code relaxed from the learned potential OrbMol's. Some such vapours are largely dimers, and some of these compounds may never have been made.", "definition": "A binding energy is the energy that takes one electron out of that atom's core shell, with the other electrons relaxed and the nuclei held, as in the main line of an X-ray photoelectron spectrum (XPS). It counts from the vacuum level. A shift is this line less the other, so that a positive one is a higher binding energy. Its initial-state part is the change in the depth of the shell's Kohn–Sham level without a hole, and its final-state part is the rest, which is negative where the hole is better screened. Satellites, multiplets and vibrations are left out.", "method": "Plane-wave PAW DFT in VASP 6.6.1, in r²SCAN, HSE06, RPBE and PBEsol, all on that one structure, with a cutoff of 450 eV, real-space projectors, Gaussian smearing of 0.05 eV and a cube 16 Å wide, with the Coulomb kernel cut off. The PAW files are C and H. Each energy is the difference of two self-consistent total energies, with and without the hole (ΔSCF). The hole is spherical and has no spin, and the rest of the core is frozen. The runs have no spin. The electron leaves the molecule. With a hole the bands' fillings are held, with few or no empty bands, so VASP's warnings of too few bands and of their order are expected. The energy is minimised until a step gains under 3 meV, or for at most 40 steps (twice, if those still gain over 30), in PBEsol from the ground state's orbitals, and then in each other functional from the last one's. That aims at the state which grows out of the ground state, though where the hole pulls an empty level down, electrons can drift into it. Charges are Bader's, from critic2, and count the hole's own. They're only a rough guide to a shift, since a hole makes its atom's basin swell, and the border between two atoms of one element moves easily.", "scale": "The calculation gives only differences, so each functional is made to match one measured line of each element, which no shift depends on: C 1s at 290.84 eV in CH4 gas (as given by Wang and Chong, 2025).", "known_errors": "Our lab check was on free molecules. r²SCAN missed 90 measured shifts between two gases or two atoms of one by 0.14 eV on average, or 7% of their mean size (HSE06 by 0.16 eV, RPBE by 0.21 eV and PBEsol by 0.17 eV), and by 0.8 at most, and had the right sign in 86 of the 86 of 0.2 eV or more. That met our own marks. On the molecules by which we chose the PAW files, r²SCAN's shifts differed on average from those of all-electron PySCF, whose whole core relaxes, by 0.05 eV for C (1%; 10 molecules; 0.03 eV in the final-state part alone). A line also depends on its structure: bonds 0.02 Å shorter moved one molecule's Hf 4f by 0.22 eV.", "second_code": "PySCF repeated the shifts on the same structures, also with a spherical hole that has no spin, but always in the line's own shell, and with the whole core relaxed. Its r²SCAN has all electrons, scalar relativity (X2C), and Dyall's triple-zeta basis, with its core functions on the hole's atom. That missed 84 of our check's measured shifts by 0.14 eV on average, or 7%, where VASP's r²SCAN missed them by 0.13. Its CCSD(T) correlates the valence of a Hartree–Fock state, in which our own script holds the hole as a fixed potential. It has no relativity, and def2-TZVP, which is uncontracted on the hole's atom. That missed 59 of our check's measured shifts by 0.07 eV on average, or 3%, where VASP's r²SCAN missed them by 0.10.", "lines": [{"line": "C 1s", "atom": "C1", "which_is": "C bonded to 2 H and C", "atoms_like_it_with_itself": 2, "bond_lengths_ang": {"H": [1.08, 1.08], "C": [1.34]}, "binding_energy_eV": {"r²SCAN": 290.09, "HSE06": 290.13, "RPBE": 290.05, "PBEsol": 290.19}, "shifts": [{"from": "free CH4's C bonded to 4 H", "eV": {"r²SCAN": -0.75, "HSE06": -0.71, "RPBE": -0.79, "PBEsol": -0.65}, "initial-state_part_in_r²SCAN_eV": 0.6, "final-state_part_in_r²SCAN_eV": -1.35}], "that_shift_in_PySCF": {"eV": {"r²SCAN": -0.76, "CCSD(T)": -0.61}}, "in_r²SCAN": {"bader_charge_without_and_with_the_hole_e": [-0.06, -1.21]}}, {"line": "C 1s", "atom": "C2", "which_is": "C bonded to H and 2 C", "atoms_like_it_with_itself": 2, "bond_lengths_ang": {"H": [1.09], "C": [1.34, 1.45]}, "binding_energy_eV": {"r²SCAN": 290.81, "HSE06": 290.85, "RPBE": 290.72, "PBEsol": 290.89}, "shifts": [{"from": "free CH4's C bonded to 4 H", "eV": {"r²SCAN": -0.03, "HSE06": 0.01, "RPBE": -0.12, "PBEsol": 0.05}, "initial-state_part_in_r²SCAN_eV": 0.88, "final-state_part_in_r²SCAN_eV": -0.91}], "that_shift_in_PySCF": {"eV": {"r²SCAN": -0.03, "CCSD(T)": 0.0}}, "in_r²SCAN": {"bader_charge_without_and_with_the_hole_e": [-0.07, -1.22]}}], "agreement_of_the_functionals": {"shifts_whose_sign_they_agree_on": 1, "shifts_whose_sign_they_disagree_on": 0, "other_shifts_within_0.1_eV_of_zero_in_one_or_more": 1, "their_mean_span": "0.16 eV, or 40% of the shifts' mean size"}, "structure": {"about": "In Å. The atoms with lines are numbered.", "atoms": ["C1 0.00 0.00 0.00", "C2 -1.02 -0.14 0.85", "C -3.36 0.28 1.47", "C -2.34 0.42 0.62", "H -3.25 -0.27 2.40", "H -4.33 0.72 1.27", "H -2.48 0.98 -0.30", "H -0.89 -0.70 1.77", "H -0.11 0.56 -0.92", "H 0.97 -0.43 0.20"]}, "run_times": ["a molecule's ground state and core hole in PySCF, in r²SCAN, 2 runs (10 atoms): 81 to 83 s each on 16 vCPUs (AMD EPYC, Intel Xeon).", "a molecule's ground state and core hole in PySCF, in CCSD(T), 2 runs (10 atoms): 106 to 114 s each on 16 vCPUs (AMD EPYC)."]}